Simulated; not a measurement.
{"formula": "Fe5Co3", "space_group": "Im-3m", "property": "shifts of the vibrations at Γ with pressure", "method": {"name": "harmonic modes at Γ, from force constants by displacements in r²SCAN, in cells with 2% less and more volume, with the shape and atoms relaxed, in the same magnetic order", "program": "The DFT code, with our own scripts for the modes and their slopes", "known_error": "In our only test on a metal, Sb, the slope was nearly twice the measured one, while in 14 insulators without moments, half of 62 measured slopes, all under 10 cm⁻¹ per GPa, were met within 0.4."}, "notes": ["A Grüneisen parameter is −d ln ν/d ln V, and a slope is that times the frequency over the bulk modulus, both at zero pressure and 0 K.", "In our tests on 20 non-magnetic metals in r²SCAN, 1.5 times the k-points along each axis changed the highest line's Grüneisen parameter by 3% or less in 18, and by 10 and 14% in the other two.", "In our tests, two codes' Grüneisen parameters differed by up to 0.15 for lines above 170 cm⁻¹, and mostly by up to 0.4 for those from 90 to 150, and none under 90 was compared.", "The k-points can move a metal's low modes far: in our tests a denser mesh raised one by half in one metal, and made a large imaginary one real in another.", "The remaining notes are on the crystal's structure and ground state.", "r²SCAN can give a metal moments that are too large, or that the real one lacks, and can choose the wrong order."], "caution": "Some of these results are doubtful; see the notes after them.", "structure": {"cell": {"a": 5.672}, "sites": [["Fe", "2a", 0, 0, 0], ["Fe", "8c", 0.25, 0.25, 0.25], ["Co", "6b", 0, 0.5, 0.5]], "relaxed_in": "r²SCAN", "starting_structure": "a calculated one from the Materials Project"}, "values": {"highest_mode_slope_cm-1_per_GPa": 3.1, "highest_mode_gruneisen_parameter": 1.95, "least_gruneisen_parameter_of_modes_from_50_cm-1": 1.05, "modes": [{"frequency_cm-1": 190, "symmetry": "T2u", "allowed_in": "neither Raman nor infrared", "gruneisen_parameter": 1.05, "slope_cm-1_per_GPa": 1.0, "kinetic_energy_and_motion": "Co 54%, Fe 46%"}, {"frequency_cm-1": 191, "symmetry": "T1u", "allowed_in": "infrared", "gruneisen_parameter": 1.28, "slope_cm-1_per_GPa": 1.2, "kinetic_energy_and_motion": "Fe 82%, Co 18%"}, {"frequency_cm-1": 199, "symmetry": "Eu", "allowed_in": "neither Raman nor infrared", "gruneisen_parameter": 1.61, "slope_cm-1_per_GPa": 1.6, "kinetic_energy_and_motion": "Fe 100%"}, {"frequency_cm-1": 213, "symmetry": "T1u", "allowed_in": "infrared", "gruneisen_parameter": 1.42, "slope_cm-1_per_GPa": 1.5, "kinetic_energy_and_motion": "Co 83%, Fe 17%"}, {"frequency_cm-1": 227, "symmetry": "A2u", "allowed_in": "neither Raman nor infrared", "gruneisen_parameter": 1.33, "slope_cm-1_per_GPa": 1.5, "kinetic_energy_and_motion": "Fe 100%"}, {"frequency_cm-1": 287, "symmetry": "T1u", "allowed_in": "infrared", "gruneisen_parameter": 1.51, "slope_cm-1_per_GPa": 2.2, "kinetic_energy_and_motion": "Fe 60%, Co 40%"}, {"frequency_cm-1": 316, "symmetry": "T2u", "allowed_in": "neither Raman nor infrared", "gruneisen_parameter": 2.05, "slope_cm-1_per_GPa": 3.2, "kinetic_energy_and_motion": "Fe 54%, Co 46%"}, {"frequency_cm-1": 324, "symmetry": "T1u", "allowed_in": "infrared", "gruneisen_parameter": 1.95, "slope_cm-1_per_GPa": 3.1, "kinetic_energy_and_motion": "Fe 80%, Co 20%"}], "bulk_modulus_GPa": 200}, "ground_state": {"method": "r²SCAN", "program": "dft", "energy_above_hull_meV_per_atom": 0, "magnetic_order": "ferromagnetic"}, "notes_on_the_results": {"notes": ["If it's really a metal, free electrons largely hide the infrared lines.", "A separate calculation of its harmonic spectrum, by frozen waves, found no imaginary mode at its own wavevectors."]}, "run_times": {"this_property": ["r²SCAN relaxation in a fixed cell, 3 runs (8 atoms, 10×10×10 k-mesh, spin-polarised, 1 step): 7 to 9 s each on 16 vCPUs (AMD EPYC), summing to 23 s.", "r²SCAN finite-difference Γ-point phonons with their ground state, 3 runs (8 atoms, 10×10×10 k-mesh, spin-polarised): 2.8 to 4.0 min each on 16 vCPUs (Intel Xeon), summing to 9.5 min.", "Together these used 2.6 vCPU-hours."]}}